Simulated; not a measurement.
{"formula": "NaInSiS4", "space_group": "Cmcm", "property": "spin–orbit splittings at the band edges", "method": {"name": "r²SCAN with spin–orbit coupling", "program": "dft", "known_error": "In our tests on 11 semiconductors with no atom heavier than tellurium, r²SCAN's split-off energies were typically 5% under the measured ones (in Carrier and Wei, arXiv:cond-mat/0403409), while its gaps are usually too narrow, and its spin splittings have had only one test against measurement (Sakano et al., arXiv:1205.3005)."}, "notes": ["The bands, and so the gap, were made self-consistent with spin–orbit coupling, with no atom moved.", "The crystal has an inversion, which with time reversal keeps every level twofold, so no band's spins are split.", "Coordinates of k are in the reciprocal axes of the conventional cell.", "The remaining notes are on the crystal's structure and ground state.", "The gap in r²SCAN is typically 20 to 30% too narrow, by our tests."], "values": {"r²SCAN_gap_without_the_coupling_eV": 1.93, "r²SCAN_gap_with_the_coupling_eV": 1.93, "valence_top_at": "zone-boundary point k = (0, 1, 0)", "conduction_bottom_at": "Γ", "valence_spin_splitting_meV": 0, "valence_spin_splitting_coefficient_α_eV_Å": 0, "conduction_spin_splitting_meV": 0, "conduction_spin_splitting_coefficient_α_eV_Å": 0}, "structure": {"cell": {"a": 7.678, "b": 11.655, "c": 7.387}, "sites": [["Na", "4a", 0, 0, 0], ["In", "4c", 0, 0.3648, 0.25], ["Si", "4c", 0, 0.6386, 0.25], ["S", "8f", 0, 0.246, 0.5266], ["S", "8g", 0.2181, 0.524, 0.25]], "relaxed_in": "r²SCAN", "starting_structure": "a calculated one from the Alexandria database"}, "ground_state": {"method": "r²SCAN", "program": "dft", "energy_above_hull_meV_per_atom": 32, "magnetic_order": "none"}, "notes_on_the_results": {"notes": ["Without the coupling, neither edge is a threefold level that lies clear of the other bands, so no split-off energy is given."]}, "run_times": {"this_property": ["r²SCAN+SOC single point with band energies (14 atoms, 36 k-points, with a search for the band edges over many further k-points): 13 s on 16 vCPUs (Intel Xeon)."]}}